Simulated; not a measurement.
{"material": "amorphous Al₅₉Si₂₇Ti₁₄ oxide", "family": "amorphous high-κ oxides", "design": {"base": "Al", "second": "Si", "second_percent": 27, "third": "Ti", "third_percent": 14, "fourth": null, "fourth_percent": 0, "nitrogen": 0}, "nominal_atomic_percent": {"Al": 21.81, "O": 63.03, "Si": 9.98, "Ti": 5.18}, "method": "One cell of this glass, which learned potentials quenched from the melt and DFT then relaxed. One cell's values scatter about the glass's. Springs kept the hot anions from pairing. So fast a quench leaves more disorder than a real glass has, and the composition may really crystallise or unmix. VASP then calculated the cells in r²SCAN+rVV10 at one k-point, without spin. A cell counts as relaxed if no force is over 0.15 eV/Å. A learned potential proposes how the ions follow a strain or a field, and directions in which it slides are pinned. That can leave one cell's modulus a fifth too high. The moduli are Voigt's averages, an upper bound. Neighbours are counted within 1.32 times the cation's usual distance to its three nearest anions, and their means are over the cations. The mean bond length averages each kind of bond's median. The formation energy is from the elements' crystals and molecules, whose runs had their own cutoff and k-meshes, with no correction. The electrons' responses are plain r²SCAN's. The spectrum is of independent electrons on a finer mesh, with the empty bands raised by HSE06's shift. Tauc's line is fitted where α is 30,000 to 200,000 per cm, and no gap is given where it ends well below the cells' lowest transitions. The index is at 633 nm, from ε∞ in a finite field, with that spectrum's dispersion.", "check_against_measurements": {"summary": "Against measurements on dense films and bulk glasses of oxides and oxynitrides, this method's mean error, and its root-mean-square error in a change, were: density 1% low and 5% (45 cases); Young's modulus 18% low and 21% (29 cases); index 1% high and 3% (34 cases); dielectric constant κ 3% low and 37% (76 cases); Tauc gap 13% low and 23% (31 cases, and 1 with no value). Over amorphous materials of all sorts, they were 1% high and 2% for 50 bond lengths, and 1% high and 13% for 53 coordination numbers. No formation energy or thermal conductivity was compared.", "properties": {"density": {"bar": "met", "least_change_taken_as_resolved": "12%"}, "Young's modulus": {"bar": "missed, with an error in a change of 21% (23% among films), against a bar of 11% and 64% for predicting no change", "least_change_taken_as_resolved": "26%"}, "refractive index": {"bar": "missed, with an error in a change of 4.1% among films, against a bar of 3.5% and 19% for predicting no change", "least_change_taken_as_resolved": "7%"}, "dielectric constant κ": {"bar": "missed, with an error in a change of 37% (45% among films), against a bar of 15% and 90% for predicting no change", "least_change_taken_as_resolved": "57%"}, "Tauc gap": {"bar": "missed, with an error in a change of 23%, against a bar of 9% and 39% for predicting no change", "least_change_taken_as_resolved": "26%"}, "mean bond length": {"bar": "missed, with an error in a change of 2.7% among films, against a bar of 2% and 22% for predicting no change", "least_change_taken_as_resolved": "4%"}, "mean coordination number": {"bar": "missed, with an error in a change of 13% (15% among films), against a bar of 10% and 69% for predicting no change", "least_change_taken_as_resolved": "17%"}}}, "atoms_in_the_cell": {"Al": 22, "O": 65, "Si": 10, "Ti": 6}, "density_g_per_cm3": 2.908, "youngs_modulus_gpa": 106.236, "mean_coordination": 4.474, "mean_bond_length_angstrom": 1.783, "formation_energy_ev_per_atom": -3.118, "static_dielectric_constant": 7.767, "refractive_index": 1.699, "tauc_gap_ev": 4.285, "bulk_modulus_gpa": 64.539, "shear_modulus_gpa": 43.338, "electronic_dielectric_constant": 2.819, "hse06_gap_between_levels_at_gamma_ev": 4.381, "failures": [], "structure_from_the_learned_potential": {"cubic_cell_side_angstrom": 10.808, "positions_angstrom": {"Al": [[5.423, 6.574, 1.847], [7.638, 6.409, 6.064], [4.573, 3.322, 4.052], [4.75, 0.383, 0.362], [3.801, 3.078, 8.094], [0.146, 6.524, 3.076], [9.44, 8.843, 7.292], [6.016, 7.399, 9.787], [8.55, 5.955, 0.795], [2.357, 1.928, 5.249], [0.188, 10.241, 4.658], [2.558, 2.011, 1.952], [8.461, 0.049, 5.886], [1.995, 4.168, 10.319], [4.411, 3.595, 0.647], [6.939, 3.947, 1.671], [8.24, 5.94, 8.51], [4.817, 7.412, 4.474], [3.137, 6.191, 8.661], [0.891, 6.949, 0.263], [4.805, 1.113, 5.91], [9.173, 3.309, 10.099]], "O": [[0.697, 5.352, 7.071], [3.231, 0.319, 5.499], [7.307, 10.71, 4.601], [8.467, 4.177, 0.605], [9.706, 9.611, 5.687], [1.299, 0.855, 1.474], [4.059, 6.719, 3.002], [5.43, 4.38, 5.282], [6.993, 5.4, 7.389], [1.357, 8.622, 0.645], [3.045, 1.566, 8.503], [1.032, 6.153, 4.532], [1.949, 5.954, 10.026], [5.467, 10.335, 1.678], [3.068, 2.08, 3.606], [5.57, 2.937, 8.248], [5.265, 3.611, 2.404], [6.077, 7.981, 3.09], [3.607, 3.761, 9.827], [8.581, 5.508, 4.997], [10.306, 2.282, 0.087], [3.417, 4.79, 7.49], [7.916, 9.323, 1.742], [3.988, 1.824, 0.951], [0.913, 3.583, 9.106], [3.525, 10.403, 10.277], [10.155, 3.539, 4.196], [10.164, 3.003, 7.013], [1.367, 3.359, 5.584], [3.796, 2.534, 6.218], [9.994, 10.584, 3.193], [10.015, 6.692, 0.217], [6.969, 5.749, 1.741], [6.112, 3.327, 0.082], [7.985, 2.373, 9.241], [2.488, 9.942, 7.975], [1.37, 6.179, 1.844], [5.67, 1.86, 4.515], [1.501, 9.143, 5.79], [6.34, 8.943, 9.011], [0.614, 1.136, 5.225], [3.709, 6.361, 5.604], [4.803, 6.571, 8.904], [7.554, 6.499, 10.004], [8.651, 7.278, 7.296], [5.753, 7.925, 0.672], [1.007, 0.405, 9.708], [4.082, 8.937, 4.666], [4.269, 5.422, 0.983], [8.915, 1.671, 5.316], [2.357, 7.371, 7.668], [3.088, 4.498, 3.953], [8.321, 10.266, 7.584], [5.741, 0.187, 7.028], [2.297, 3.688, 1.257], [7.775, 3.553, 3.254], [9.518, 5.592, 2.642], [1.76, 10.036, 3.598], [9.988, 10.528, 0.748], [0.127, 8.741, 8.068], [7.959, 1.118, 2.193], [6.09, 7.04, 5.652], [9.482, 4.686, 8.832], [6.015, 0.882, 9.911], [10.765, 8.241, 2.905]], "Si": [[1.604, 8.73, 7.456], [2.771, 9.718, 4.863], [0.017, 4.188, 7.917], [8.871, 10.608, 2.012], [6.31, 9.007, 1.868], [2.555, 0.215, 9.159], [10.546, 2.595, 5.471], [6.419, 2.492, 9.514], [8.961, 4.549, 3.79], [0.245, 0.91, 0.199]], "Ti": [[6.643, 10.531, 8.458], [7.433, 1.557, 3.947], [5.123, 5.471, 6.582], [2.948, 5.368, 2.389], [2.042, 5.269, 5.67], [0.725, 9.554, 1.982]]}}, "structure_relaxed_by_dft": {"cubic_cell_side_angstrom": 10.793, "positions_angstrom": {"Al": [[5.404, 6.568, 1.843], [7.639, 6.397, 6.056], [4.57, 3.307, 4.04], [4.74, 0.379, 0.355], [3.802, 3.071, 8.083], [0.141, 6.527, 3.073], [9.429, 8.834, 7.288], [6.001, 7.392, 9.778], [8.533, 5.955, 0.796], [2.346, 1.925, 5.242], [0.181, 10.211, 4.645], [2.553, 2.006, 1.95], [8.443, 0.05, 5.886], [1.981, 4.17, 10.318], [4.405, 3.597, 0.645], [6.931, 3.942, 1.665], [8.224, 5.939, 8.503], [4.821, 7.412, 4.471], [3.13, 6.179, 8.648], [0.887, 6.951, 0.256], [4.791, 1.109, 5.899], [9.172, 3.306, 10.088]], "O": [[0.697, 5.345, 7.058], [3.218, 0.321, 5.501], [7.314, 10.696, 4.572], [8.458, 4.178, 0.603], [9.684, 9.592, 5.679], [1.302, 0.849, 1.47], [4.048, 6.71, 3.006], [5.438, 4.361, 5.268], [6.982, 5.392, 7.38], [1.372, 8.619, 0.645], [3.048, 1.566, 8.509], [1.048, 6.129, 4.506], [1.938, 5.952, 10.007], [5.455, 10.331, 1.683], [3.069, 2.077, 3.602], [5.568, 2.931, 8.239], [5.255, 3.601, 2.395], [6.065, 7.968, 3.092], [3.593, 3.777, 9.811], [8.59, 5.487, 5.004], [10.286, 2.274, 0.107], [3.416, 4.779, 7.47], [7.905, 9.308, 1.735], [3.974, 1.825, 0.934], [0.889, 3.583, 9.112], [3.525, 10.362, 10.258], [10.152, 3.518, 4.168], [10.144, 2.996, 7.003], [1.357, 3.355, 5.576], [3.786, 2.532, 6.214], [9.984, 10.583, 3.182], [9.994, 6.706, 0.229], [6.95, 5.743, 1.736], [6.105, 3.332, 0.081], [7.988, 2.353, 9.24], [2.487, 9.926, 7.946], [1.364, 6.185, 1.836], [5.655, 1.85, 4.508], [1.495, 9.118, 5.77], [6.338, 8.928, 8.993], [0.607, 1.126, 5.214], [3.717, 6.356, 5.598], [4.79, 6.567, 8.898], [7.536, 6.495, 9.996], [8.634, 7.272, 7.293], [5.736, 7.924, 0.672], [1.008, 0.395, 9.691], [4.087, 8.936, 4.66], [4.242, 5.417, 0.995], [8.893, 1.67, 5.309], [2.364, 7.351, 7.64], [3.096, 4.484, 3.964], [8.32, 10.263, 7.589], [5.752, 0.195, 7.0], [2.282, 3.683, 1.265], [7.763, 3.548, 3.251], [9.503, 5.59, 2.635], [1.768, 10.033, 3.585], [9.974, 10.503, 0.739], [0.132, 8.719, 8.063], [7.947, 1.128, 2.172], [6.092, 7.023, 5.637], [9.457, 4.684, 8.817], [6.005, 0.879, 9.901], [10.752, 8.247, 2.934]], "Si": [[1.603, 8.708, 7.435], [2.769, 9.706, 4.854], [0.005, 4.185, 7.906], [8.86, 10.594, 2.007], [6.297, 8.997, 1.872], [2.554, 0.203, 9.142], [10.518, 2.579, 5.46], [6.419, 2.486, 9.506], [8.959, 4.537, 3.782], [0.245, 0.903, 0.199]], "Ti": [[6.637, 10.518, 8.443], [7.415, 1.564, 3.923], [5.121, 5.456, 6.563], [2.93, 5.363, 2.41], [2.045, 5.249, 5.667], [0.737, 9.541, 1.982]]}}, "run_times": ["melt and quench on the learned potential PET-MAD-S 1.6 (with VASP's single points, to correct its pressure), 6 runs (100 to 103 atoms): 5,352 to 9,787 s each on 4 vCPUs (AMD EPYC, Intel Xeon).", "r²SCAN+rVV10 relaxation in VASP, 6 runs (100 to 103 atoms): 242 to 1,423 s each on 16 vCPUs (AMD EPYC).", "r²SCAN response to a field in VASP, 4 runs (100 to 103 atoms): 609 to 1,912 s each on 16 vCPUs (AMD EPYC, Intel Xeon).", "r²SCAN+rVV10 force constants in VASP, 4 runs (100 to 103 atoms): 628 to 725 s each on 16 vCPUs (AMD EPYC, Intel Xeon).", "r²SCAN+rVV10 elastic constants in VASP, 6 runs (100 to 103 atoms): 749 to 1,285 s each on 16 vCPUs (AMD EPYC).", "HSE06 levels in VASP, 4 runs (100 to 103 atoms): 128 to 176 s each on 16 vCPUs (AMD EPYC).", "r²SCAN optical spectrum in VASP, 4 runs (100 to 103 atoms): 438 to 747 s each on 16 vCPUs (AMD EPYC, Intel Xeon)."]}